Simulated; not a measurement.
{"formula": "Gd3CoNi", "space_group": "C2/m", "property": "surface energy and work function", "of": {"face": "(1 0 0)", "termination": "Ni, with Gd at 0.79 Å beneath it as cut"}, "method": {"name": "r²SCAN on a slab", "program": "dft", "known_error": "In our r²SCAN tests on four faces of Fe and Ni, work functions were 0.25 to 1.0 eV too low, and Fe's mean surface energy matched measurement; other magnets' are untested."}, "notes": ["The slab was started in the crystal's magnetic order, and no other was tried at the face.", "The surface stress is rough: in our test on one face of a metal, it went from 0.8 to 1.9 N/m with the mesh and the thickness.", "The moments are sizes, for each element's outermost atoms, however deep those lie. Each is within a sphere whose radius is about 0.4 of its atom's shortest bond, so a change in that bond at the face changes the value by that alone.", "The cut breaks 16.4 Gd–Gd (3.55 to 3.67 Å), 16.4 Gd–Ni (2.93 to 3.00 Å) and 2.7 Ni–Ni (2.52 Å) bonds per nm², for the two new faces together.", "The slab is bare and stoichiometric. A learned potential (PET-OMat, with Tb for Gd) chose its cut and starting positions, from which r²SCAN relaxed it. A reconstruction may have been missed, and no other thickness was tried.", "The remaining notes are on the crystal's structure and ground state.", "r²SCAN puts the magnetic metals Cr, Fe and Co too low in energy beside many of their compounds, so one that has been made can seem unstable, most of all where that element is among its competing phases.", "r²SCAN can give a metal moments that are too large, or that the real one lacks, and can choose the wrong order."], "values": {"surface_energy_J_per_m2": 1.23, "work_function_eV": 3.62, "tensile_surface_stress_averaged_over_directions_N_per_m": 0.5, "outer_atoms_move_out_from_slab_middle_A": {"Ni": -0.21}, "moment_within_spheres_of_topmost_atoms_μB": {"Gd": 7.29, "Co": 1.43}, "their_moment_within_spheres_in_the_crystal_μB": {"Gd": 7.31, "Co": 1.43}}, "structure": {"cell": {"a": 13.343, "b": 3.763, "c": 9.741, "beta": 107.79}, "sites": [["Gd", "4i", 0.1016, 0, 0.1767], ["Gd", "4i", 0.3588, 0, 0.132], ["Gd", "4i", 0.3682, 0, 0.5059], ["Co", "4i", 0.2366, 0, 0.7255], ["Ni", "4i", 0.0395, 0, 0.6353]], "relaxed_in": "r²SCAN", "starting_structure": "a measured one from the Crystallography Open Database", "slab": {"atoms": 20, "thickness_A": 12.7, "surface_cell": {"a": 3.76, "b": 9.74, "gamma": 90.0}}}, "ground_state": {"method": "r²SCAN", "program": "dft", "energy_above_hull_meV_per_atom": 19, "magnetic_order": "ferrimagnetic"}, "run_times": {"this_property": ["The learned potential PET-OMat, first guess at the structure, which DFT may not use (10 atoms): 8 s on 4 vCPUs (Intel Xeon).", "The learned potential PET-OMat, screening and relaxations of candidate slabs, 3 runs (at most 96 atoms): from 44 s (1 face) to 3.3 min (16 faces) on 16 vCPUs, summing to 4.8 min.", "r²SCAN relaxation in a fixed cell, 3 runs (20 atoms, spin-polarised, cell with vacuum): from 3.9 min (40 k-points, 7 steps) to 4.9 min (40 k-points, 6 steps) on 16 vCPUs (Intel Xeon), summing to 13 min.", "r²SCAN single point, 6 runs (spin-polarised): from 79 s (10 atoms, 840 k-points) to 5.5 min (20 atoms, 90 k-points, cell with vacuum) on 16 vCPUs, summing to 23 min.", "Together these used 11 vCPU-hours.", "These runs were for 3 cuts of its faces together."]}}